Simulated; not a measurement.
{"material": "amorphous SiO₂/largely crystalline HfO₂ with an oxide layer of Eu, at 3.6×10¹⁴ cations/cm²", "family": "thinner and thicker dipole layers between amorphous silica and largely crystalline hafnia", "design": {"dopant": "Eu", "codopant": null, "share": 50, "cations": 4}, "added_cations_1e14_per_cm2": {"Eu": 3.63}, "method": "Learned potentials made this structure. NEP89 quenched the two films, and PET-MAD relaxed them, and then, with every mass set to 25 u, melted the middle of the stack at 5000 K, held it at 3200 K for 4.5 ps, cooled it to 1400 K in 9 ps and then to 100 K, and relaxed it. r²SCAN in VASP at 420 eV (PAW, Γ point, dipole correction) then relaxed it for up to 12 steps, towards 0.12 eV/Å. Atoms tagged 0 stayed where the potentials put them, and those tagged 2 moved as one body. A threshold shift is the vacuum step of a blank, which is the same stack with a layer of HfO₂, less this stack's. The learned potential is poor for open 4f shells, so it melted Y in place of Eu, and only the DFT relaxation tells the two apart. There Eu is trivalent, with its 4f electrons held in the core, so their levels are left out of the gap. Our DFT code has no PAW file of Eu, Gd or Yb with 4f in the core, so VASP calculated these cells. The undoped ones are our DFT code's. The blank's layer has as many cations as this one. What HSE06 adds to the blank is taken from a blank with eight. No cell was tested for whether bonds still join the silica to the hafnia.", "check_against_measurements": "At this dose the method failed its check. With La, Al and Y, mean shifts from the blank were 0.165 V off, where predicting no shift gives 0.166, though the three came out in the measured order. From the stack with no layer, which wasn't the check's zero, they were 0.05 V off. The measured values were interpolated or scaled from other doses, and the other elements and quantities are unchecked at this one. No measured shift was compared for Eu.", "limits": "There is no silicon channel, gate metal or fixed charge, and the layer was put at the interface by hand. The potentials have no explicit long-range electrostatics. PET-MAD's energies favour large dipoles more than r²SCAN's do, so it probably exaggerates differences between layers. The slab's free faces can set its gap. The melt's height is fixed by an assumed volume for each oxide, which the added thickness mostly repeats.", "note": "This is one small glass. Its step scatters from glass to glass by 0.6 to 1.2 V, depending on the layer, so only the mean of many is a prediction. A state's shares are of its weight inside VASP's PAW spheres, and another division would give other shares.", "zero_of_the_shifts": "The blank only adds HfO₂ to HfO₂, which should shift nothing, yet its vacuum step lies 0.21 ± 0.05 V from that of the stack with no layer, for an unknown cause. So the zero of these shifts is unsure by about that much, and those from the blank were mostly more negative than the measured ones.", "threshold_shift_of_all_cells_V": {"mean": -0.26, "standard_error": 0.078, "cells": 127, "mean_from_the_stack_with_no_layer": -0.049}, "r2SCAN": {"vacuum_step_hafnia_less_silica_eV": -0.937, "slab_gap_eV": 4.175, "highest_filled_state_shares": {"O": 0.86, "Si": 0.0, "Hf": 0.07, "Eu": 0.07}, "lowest_empty_state_shares": {"O": 0.15, "Si": 0.0, "Hf": 0.85, "Eu": 0.0}, "threshold_shift_V": -0.466, "largest_force_left_eV_per_angstrom": 0.21, "dopants": {"Eu": {"effective_coordination_number": 5.21, "oxygen_bond_angstrom": 2.262, "share_of_its_oxygens_on_Si": 0.25, "share_of_its_oxygens_on_Hf": 0.75}}, "Si_O_Si_bridges": 46, "oxygens_on_one_Si": 4, "O_O_bonds": 0}, "structure_from_the_learned_potentials": {"cell_angstrom": [10.5, 10.5, 28.0], "elements": "O O O Si O Si Si Si Si O O O Si O O Si O O Si O Si O O Si O Si O Si O Si O O O O O Si O O Si O Si O O O O O O Si O O O O O O O Si O Si Si Si Si O Si O O O O O Si O O O O Hf O Hf Hf O O O O O O O O O Hf Hf O O O Hf O Hf O O O O Hf O Hf O O O Hf O Hf Hf O O O O Hf Hf Hf O Hf Hf O Hf O O O Hf Hf Hf O O O Hf O Hf O O O O O O O O Hf O O O O O O Eu Eu Eu O O O Eu", "tags": "1010011110010111110000110000100011111101010100100001000111101011010101002212212212222111212111222221221121112122122111121111221212211121211112221111111111", "positions_angstrom": [[2.824, 5.301, 10.296], [8.64, 5.703, 7.641], [1.97, 9.72, 9.251], [5.654, 4.928, 6.831], [6.681, 10.021, 8.94], [5.816, 0.873, 9.222], [0.549, 3.977, 11.965], [2.396, 6.287, 11.533], [1.598, 4.784, 9.341], [6.353, 4.644, 8.277], [8.553, 8.902, 7.522], [1.145, 2.671, 12.66], [1.719, 0.686, 8.622], [6.752, 3.82, 12.015], [8.241, 6.083, 11.962], [9.203, 10.104, 11.773], [4.361, 0.555, 9.895], [0.157, 0.133, 12.399], [2.967, 1.622, 6.052], [2.766, 3.223, 5.742], [8.082, 9.222, 9.02], [2.188, 3.916, 8.11], [7.954, 7.742, 9.711], [1.401, 1.08, 13.046], [8.873, 7.211, 5.494], [7.969, 4.474, 8.488], [9.904, 9.843, 5.482], [2.728, 4.519, 6.695], [9.46, 3.944, 12.358], [0.227, 0.651, 6.022], [0.451, 7.987, 6.863], [4.494, 1.259, 5.559], [6.116, 5.84, 13.974], [9.089, 10.036, 10.09], [8.362, 4.416, 10.006], [2.668, 8.308, 9.548], [1.941, 1.664, 9.912], [6.202, 7.488, 11.552], [8.563, 2.838, 6.1], [2.745, 0.71, 12.161], [8.208, 5.837, 6.07], [6.53, 1.821, 10.348], [2.876, 1.287, 7.647], [4.219, 2.75, 11.174], [8.455, 3.114, 7.713], [5.592, 3.574, 5.966], [1.316, 5.394, 12.415], [9.53, 8.482, 6.309], [0.432, 0.506, 7.638], [6.58, 5.996, 6.023], [1.726, 0.815, 5.36], [1.755, 7.566, 10.724], [4.114, 5.325, 6.956], [0.811, 6.047, 8.649], [7.326, 1.817, 5.684], [7.774, 7.514, 11.291], [4.935, 9.22, 12.887], [3.299, 1.425, 10.816], [4.707, 8.089, 11.81], [1.43, 6.865, 7.397], [5.786, 2.496, 11.639], [1.761, 5.754, 6.246], [8.164, 4.495, 11.578], [0.599, 3.992, 10.333], [8.563, 4.352, 5.414], [3.68, 6.855, 12.39], [5.712, 1.647, 7.798], [4.115, 8.378, 10.292], [5.797, 2.002, 6.227], [8.795, 8.48, 12.139], [2.737, 7.598, 8.028], [9.898, 2.016, 5.718], [8.058, 3.062, 20.826], [9.532, 10.061, 22.211], [3.623, 2.648, 17.42], [9.534, 3.061, 22.211], [1.695, 8.311, 21.108], [6.64, 8.271, 18.918], [0.328, 4.809, 22.578], [2.808, 6.561, 20.823], [8.018, 0.389, 12.466], [5.529, 6.563, 20.629], [8.387, 1.312, 22.639], [3.136, 4.811, 22.637], [8.056, 6.564, 20.827], [1.75, 1.038, 14.636], [5.21, 3.226, 18.493], [2.55, 8.491, 17.173], [0.327, 8.312, 22.581], [6.321, 3.414, 16.888], [5.528, 10.061, 20.63], [5.2, 9.928, 18.505], [1.454, 4.62, 18.966], [7.99, 4.722, 17.167], [0.281, 3.06, 20.623], [5.576, 1.31, 22.586], [2.81, 3.061, 20.822], [8.387, 8.313, 22.64], [4.282, 3.06, 22.213], [3.605, 10.436, 17.408], [6.945, 1.312, 21.115], [3.134, 1.312, 22.636], [6.081, 6.569, 16.713], [3.796, 4.898, 15.577], [6.947, 4.812, 21.113], [9.294, 8.39, 18.576], [5.365, 6.57, 18.59], [10.396, 10.078, 18.501], [0.279, 10.06, 20.624], [6.665, 4.874, 18.954], [0.279, 6.562, 20.624], [8.388, 4.814, 22.638], [7.866, 8.468, 17.06], [6.943, 8.312, 21.116], [1.697, 4.809, 21.108], [1.15, 3.098, 16.791], [2.533, 4.574, 17.197], [2.152, 1.251, 16.694], [7.514, 8.48, 15.014], [4.279, 10.06, 22.214], [4.097, 8.134, 18.491], [7.14, 1.479, 15.297], [9.382, 4.76, 18.633], [4.726, 6.533, 15.144], [1.696, 1.311, 21.107], [9.532, 6.562, 22.21], [8.815, 6.61, 16.66], [5.576, 4.81, 22.583], [9.246, 1.257, 18.868], [4.28, 6.56, 22.213], [5.531, 3.06, 20.629], [7.743, 1.266, 17.178], [8.952, 10.188, 16.872], [8.075, 4.538, 15.133], [3.134, 8.311, 22.635], [1.417, 8.446, 18.982], [0.327, 1.312, 22.578], [6.258, 1.358, 18.807], [4.101, 4.999, 18.478], [1.354, 1.3, 18.753], [10.416, 2.977, 18.509], [2.807, 10.061, 20.824], [8.056, 10.062, 20.827], [5.575, 8.311, 22.588], [5.685, 1.83, 13.09], [3.667, 8.126, 15.575], [1.808, 6.522, 17.004], [0.051, 6.594, 18.42], [8.119, 6.534, 14.355], [6.575, 10.326, 13.934], [6.398, 9.976, 16.988], [8.919, 2.916, 17.055], [1.134, 9.944, 16.835], [6.315, 3.415, 14.619]]}, "structure_after_r2SCAN": {"cell_angstrom": [10.5, 10.5, 28.0], "elements": "O O O Si O Si Si Si Si O O O Si O O Si O O Si O Si O O Si O Si O Si O Si O O O O O Si O O Si O Si O O O O O O Si O O O O O O O Si O Si Si Si Si O Si O O O O O Si O O O O Hf O Hf Hf O O O O O O O O O Hf Hf O O O Hf O Hf O O O O Hf O Hf O O O Hf O Hf Hf O O O O Hf Hf Hf O Hf Hf O Hf O O O Hf Hf Hf O O O Hf O Hf O O O O O O O O Hf O O O O O O Eu Eu Eu O O O Eu", "tags": "1010011110010111110000110000100011111101010100100001000111101011010101002212212212222111212111222221221121112122122111121111221212211121211112221111111111", "positions_angstrom": [[2.767, 5.337, 10.315], [8.64, 5.703, 7.641], [2.008, 9.734, 9.239], [5.654, 4.928, 6.831], [6.681, 10.021, 8.94], [5.811, 0.867, 9.205], [0.446, 4.027, 11.941], [2.265, 6.337, 11.505], [1.577, 4.775, 9.336], [6.353, 4.644, 8.277], [8.553, 8.902, 7.522], [1.05, 2.728, 12.624], [1.719, 0.686, 8.622], [6.635, 3.918, 11.875], [8.082, 6.126, 11.943], [9.159, 10.147, 11.71], [4.367, 0.561, 9.929], [0.118, 0.172, 12.269], [2.967, 1.622, 6.052], [2.766, 3.223, 5.742], [8.082, 9.222, 9.02], [2.188, 3.916, 8.11], [7.814, 7.769, 9.74], [1.293, 1.13, 12.959], [8.873, 7.211, 5.494], [7.969, 4.474, 8.488], [9.904, 9.843, 5.482], [2.728, 4.519, 6.695], [9.364, 4.009, 12.359], [0.227, 0.651, 6.022], [0.451, 7.987, 6.863], [4.494, 1.259, 5.559], [5.342, 5.718, 13.856], [9.105, 10.031, 10.032], [8.388, 4.453, 9.994], [2.654, 8.305, 9.527], [1.9, 1.68, 9.89], [6.155, 7.674, 11.795], [8.563, 2.838, 6.1], [2.705, 0.854, 12.153], [8.208, 5.837, 6.07], [6.534, 1.894, 10.244], [2.876, 1.287, 7.647], [4.159, 2.876, 10.957], [8.455, 3.114, 7.713], [5.592, 3.574, 5.966], [1.194, 5.45, 12.382], [9.53, 8.482, 6.309], [0.432, 0.506, 7.638], [6.58, 5.996, 6.023], [1.726, 0.815, 5.36], [1.677, 7.615, 10.673], [4.114, 5.325, 6.956], [0.811, 6.047, 8.649], [7.326, 1.817, 5.684], [7.702, 7.596, 11.332], [4.566, 9.336, 12.855], [3.278, 1.49, 10.777], [4.57, 8.146, 11.845], [1.43, 6.865, 7.397], [5.719, 2.6, 11.459], [1.761, 5.754, 6.246], [8.087, 4.543, 11.545], [0.551, 4.0, 10.313], [8.563, 4.352, 5.414], [3.491, 6.934, 12.425], [5.712, 1.647, 7.798], [4.102, 8.3, 10.278], [5.797, 2.002, 6.227], [8.766, 8.543, 12.112], [2.737, 7.598, 8.028], [9.898, 2.016, 5.718], [7.142, 3.034, 20.639], [8.616, 10.033, 22.024], [2.803, 2.632, 17.27], [8.617, 3.034, 22.024], [0.778, 8.283, 20.92], [5.762, 8.219, 18.767], [-0.589, 4.782, 22.391], [1.891, 6.533, 20.636], [7.964, 0.46, 12.35], [4.612, 6.535, 20.442], [7.47, 1.285, 22.452], [2.219, 4.784, 22.45], [7.14, 6.537, 20.64], [1.467, 1.045, 14.56], [4.352, 3.208, 18.352], [1.709, 8.478, 16.979], [-0.589, 8.284, 22.394], [5.511, 3.329, 16.793], [4.611, 10.034, 20.443], [4.366, 9.873, 18.348], [0.601, 4.573, 18.769], [7.155, 4.623, 17.08], [-0.635, 3.033, 20.436], [4.66, 1.283, 22.399], [1.894, 3.034, 20.635], [7.471, 8.286, 22.452], [3.365, 3.032, 22.026], [2.775, 10.398, 17.299], [6.029, 1.285, 20.928], [2.218, 1.284, 22.449], [5.179, 6.652, 16.512], [2.998, 4.92, 15.414], [6.03, 4.784, 20.926], [8.422, 8.402, 18.424], [4.5, 6.547, 18.392], [9.562, 10.053, 18.31], [-0.638, 10.032, 20.437], [5.785, 4.861, 18.781], [-0.637, 6.534, 20.437], [7.472, 4.786, 22.451], [7.028, 8.434, 16.934], [6.027, 8.285, 20.929], [0.78, 4.782, 20.92], [0.344, 3.055, 16.62], [1.696, 4.564, 17.014], [1.4, 1.239, 16.587], [6.907, 8.432, 14.913], [3.362, 10.033, 22.027], [3.238, 8.095, 18.275], [6.367, 1.457, 15.232], [8.513, 4.663, 18.54], [3.896, 6.545, 14.906], [0.779, 1.284, 20.92], [8.616, 6.534, 22.023], [7.908, 6.517, 16.6], [4.66, 4.783, 22.396], [8.405, 1.211, 18.718], [3.363, 6.532, 22.026], [4.615, 3.033, 20.442], [6.92, 1.222, 17.098], [8.133, 10.165, 16.703], [7.267, 4.422, 15.064], [2.218, 8.284, 22.448], [0.548, 8.446, 18.776], [-0.589, 1.284, 22.391], [5.392, 1.319, 18.674], [3.252, 4.975, 18.274], [0.505, 1.272, 18.623], [9.596, 2.932, 18.338], [1.89, 10.034, 20.636], [7.139, 10.035, 20.64], [4.659, 8.284, 22.401], [5.489, 1.848, 12.836], [2.751, 8.076, 15.354], [0.971, 6.49, 16.815], [-0.825, 6.548, 18.219], [7.356, 6.424, 14.257], [6.375, 10.356, 13.757], [5.599, 9.936, 16.866], [8.111, 2.85, 16.922], [0.319, 9.964, 16.638], [5.436, 3.387, 14.514]]}, "run_times": ["melt and quench of 2 cells with the learned potential PET-MAD, 64 runs (154 atoms): 1,886 to 5,614 s each on 4 vCPUs (AMD EPYC, Intel Xeon).", "r²SCAN relaxation in VASP, 127 runs (154 atoms): 874 to 3,984 s each on 16 vCPUs (AMD EPYC, Intel Xeon).", "HSE06 single point in VASP, 4 runs (154 atoms): 1,485 to 1,872 s each on 16 vCPUs (AMD EPYC, Intel Xeon)."]}